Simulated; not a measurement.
{"formula": "TlMnPuCl6", "space_group": "P-31c", "property": "electric field gradients and quadrupole couplings", "method": {"name": "r²SCAN+U (U = 1.7 eV on Mn and 1 eV on Pu)", "program": "dft", "known_error": "In our tests on 74 crystals, none a known magnet or with a U, 83 quadrupole couplings lay typically 10% from the measured ones, but small ones can be far off, and in four salts with nearly degenerate d orbitals Fe's Mössbauer splittings were mostly 1.6 to 3 times too large."}, "notes": ["The gradients are for atoms at rest. Vzz is the tensor's principal value of largest size. A coupling is the size of eQVzz/h, for the isotope's tabulated quadrupole moment Q (Stone, IAEA, INDC(NDS)-0833, 2021).", "Spin–orbit coupling is left out, which can move the gradients at and beside Tl and Pu. In our tests it moved some heavy elements' by next to nothing, and Bi's in Bi₂Se₃ by over half.", "We haven't compared a gradient at Tl with measurement, so the known error doesn't cover it.", "The remaining notes are on the crystal's structure and ground state.", "In our tests on five chlorides and bromides, the gap in r²SCAN with a U was up to 1.5 eV too narrow.", "With spin–orbit coupling a gap in r²SCAN+U is usually too narrow, so it needn't be nearer the real one than the gap without.", "r²SCAN+U can choose the wrong magnetic order, or give one to a crystal that really has none."], "caution": "Some of these results are doubtful; see the notes after them.", "values": {"sites": {"Tl": {"Vzz_1e21_V_per_m2": -2.25, "asymmetry": 0.25}, "Mn": {"Vzz_1e21_V_per_m2": -0.186, "asymmetry": 0.81, "isotope": "55Mn", "quadrupole_coupling_size_MHz": 1.49, "highest_NQR_line_MHz": 0.406}, "Pu": {"Vzz_1e21_V_per_m2": null}, "Cl": {"Vzz_1e21_V_per_m2": -5.31, "asymmetry": 0.38, "isotope": "35Cl", "quadrupole_coupling_size_MHz": 10.5, "highest_NQR_line_MHz": 5.37}}}, "structure": {"cell": {"a": 6.918, "c": 13.703}, "sites": [["Tl", "2b", 0, 0, 0], ["Mn", "2c", "1/3", "2/3", 0.25], ["Pu", "2d", "2/3", "1/3", 0.25], ["Cl", "12i", 0.0198, 0.3795, 0.1417]], "relaxed_in": "r²SCAN+U (U = 1.7 eV on Mn and 1 eV on Pu)", "starting_structure": "a calculated one from the Alexandria database"}, "ground_state": {"method": "r²SCAN+U", "program": "dft", "energy_above_hull_meV_per_atom": 33, "magnetic_order": "antiferromagnetic"}, "notes_on_the_results": {"notes": ["In 10²¹ V/m², Vzz comes out as +13.1 (asymmetry 0.29) at Pu. That isn't given as a value, since the f shell may be partly filled, and this calculation can't be relied on for which of its orbitals are filled.", "By Löwdin's projections, Cl's p orbital along the axis of Vzz holds 1.89 electrons, and the two across it 1.80 each on average. These counts move charge from anions to cations, so they compare only between sites with like neighbours, and to about 0.03 electron. In our tests an imbalance of under 0.2 electron followed the gradient poorly.", "The gradients are those of the magnetic state, whose order, uneven filling of the orbitals or slight distortion can give a site a gradient or an asymmetry that the structure's symmetry forbids. Where it makes a site's atoms differ, the largest is given. Vzz runs from −5.31 to −4.83 at Cl. An NQR line leaves out the hyperfine field of that order, which would split it.", "Where the asymmetry is near 1, Vzz's sign and axis say little.", "The remaining notes are on the crystal's structure and ground state.", "The ground state's moments on plutonium are the spins alone, without the orbital moments that spin–orbit coupling brings. The real moments on plutonium, and their order, may be quite different, or they may vanish.", "An order of the f orbitals strains the crystal by up to 0.2% and shifts atoms by up to 0.02 Å, which is averaged out in the structure that is given.", "The electrons with a U may settle in several states, and this is the lowest that a search found in this cell."]}, "run_times": {"this_property": ["r²SCAN+U single point with electric field gradients (18 atoms, 75 k-points, spin-polarised): 2.4 min on 16 vCPUs (Intel Xeon).", "r²SCAN+U single point (18 atoms, 75 k-points, spin-polarised): 1.9 min on 16 vCPUs (Intel Xeon).", "Together these used 69 vCPU-minutes."]}}